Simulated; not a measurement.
{"formula": "Li4Mn3V(PO4)4", "space_group": "Pm", "property": "magnetic ground state among collinear orders", "method": {"name": "r²SCAN+U (U = 1.7 eV on Mn and 1 eV on V)", "program": "dft", "known_error": "On oxides and halides with a U in our tests, it told rightly whether a magnet has a net moment or is an antiferromagnet in 158 of 184, missed measured ordered moments by 0.3 μB on average, and gave an order to 10 of 11 that really have none. Its competing phases and elements may have used any of our builds. Put on one zero, their energies agreed within 0.13 meV per atom in nine of ten, but about one magnetic run in fifty ended in another state."}, "notes": ["The moments are spins alone, and a site's is that within a sphere whose radius is about 0.4 of its atom's shortest bond.", "A label such as Mn1 counts that element's sites, in the structure's order.", "In our tests on oxides, the gap in r²SCAN with a U missed measured ones by 0.5 eV on average, and was about as often too wide as too narrow."], "caution": "Some of these results are doubtful; see the notes after them.", "structure": {"cell": {"a": 4.721, "b": 6.085, "c": 10.415, "beta": 89.95}, "sites": [["Li", "2c", 0, 0.2485, 0], ["Li", "2c", 0.4992, 0.2521, 0.4983], ["Mn", "1a", 0.0286, 0, 0.7187], ["Mn", "1a", 0.4699, 0, 0.2219], ["Mn", "1b", 0.527, 0.5, 0.78], ["V", "1b", 0.9753, 0.5, 0.2766], ["P", "1a", 0.5894, 0, 0.9101], ["P", "1a", 0.9068, 0, 0.4101], ["P", "1b", 0.0881, 0.5, 0.5892], ["P", "1b", 0.4074, 0.5, 0.0936], ["O", "1a", 0.2296, 0, 0.4065], ["O", "1a", 0.2664, 0, 0.9064], ["O", "1a", 0.7116, 0, 0.0474], ["O", "1a", 0.783, 0, 0.5472], ["O", "1b", 0.2099, 0.5, 0.4518], ["O", "1b", 0.2871, 0.5, 0.9562], ["O", "1b", 0.73, 0.5, 0.0978], ["O", "1b", 0.7656, 0.5, 0.5945], ["O", "2c", 0.222, 0.2989, 0.6592], ["O", "2c", 0.2712, 0.2988, 0.1633], ["O", "2c", 0.7223, 0.2017, 0.8407], ["O", "2c", 0.7741, 0.2024, 0.341]], "relaxed_in": "r²SCAN+U (U = 1.7 eV on Mn and 1 eV on V)", "starting_structure": "a calculated one from the Materials Project"}, "values": {"magnetic_order": "ferrimagnetic", "kind_of_order_is_decided_in_this_method": false, "net_moment_μB_per_formula_unit": 2.0, "magnetisation_T": 0.078, "site_moments_μB": {"Mn1": 4.24, "Mn2": 4.24, "Mn3": -4.24, "V": -2.29}, "list_of_orders": [{"order": "the ground state's order (spins opposed in all of the Mn2–V pairs at 3.88 Å, all of the Mn1–Mn3 pairs at 3.90 Å, all of the Mn2–Mn3 pairs at 5.52 Å, all of the Mn1–V pairs at 5.53 Å and none of the Mn1–Mn2 pairs at 5.64 Å)", "energy_meV_per_magnetic_atom": -12.4}, {"order": "spins opposed in all of the Mn2–V pairs at 3.88 Å, all of the Mn1–Mn3 pairs at 3.90 Å, all of the Mn2–Mn3 pairs at 5.52 Å, none of the Mn1–V pairs at 5.53 Å and none of the Mn1–Mn2 pairs at 5.64 Å", "energy_meV_per_magnetic_atom": -12.3}, {"order": "spins opposed in all of the Mn2–V pairs at 3.88 Å, all of the Mn1–Mn3 pairs at 3.90 Å, none of the Mn2–Mn3 pairs at 5.52 Å, all of the Mn1–V pairs at 5.53 Å and all of the Mn1–Mn2 pairs at 5.64 Å", "energy_meV_per_magnetic_atom": -11.4}, {"order": "Mn opposed to V (spins opposed in all of the Mn2–V pairs at 3.88 Å, none of the Mn1–Mn3 pairs at 3.90 Å, none of the Mn2–Mn3 pairs at 5.52 Å, all of the Mn1–V pairs at 5.53 Å and none of the Mn1–Mn2 pairs at 5.64 Å)", "energy_meV_per_magnetic_atom": -6.2}, {"order": "parallel spins", "energy_meV_per_magnetic_atom": 0}]}, "ground_state": {"method": "r²SCAN+U", "program": "dft", "energy_above_hull_meV_per_atom": 4}, "notes_on_the_results": {"notes": ["By their coarse meshes of k-points, the list's energies can be several meV off.", "The magnetic order is undecided, since the lowest states are too close to rank with confidence. One of them has opposed spins and no net moment, and the values are for another. Spins are opposed in all of the Mn2–V pairs at 3.88 Å and in all of the Mn1–Mn3 pairs at 3.90 Å.", "This is the lowest state found from 35 collinear starts. The list's distances and energies, per Mn or V atom, are from rougher runs with fewer k-points, on the structure relaxed from parallel spins. With the full k-points, and relaxed only where that promised a gain, this state lies 12.4 meV per Mn or V atom below parallel spins. Relaxing this order promised next to no gain, so its structure is the one to which the parallel start relaxed. The list leaves out further states, from −11.4 up."]}}